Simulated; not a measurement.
{"formula": "Ti5B2Te", "space_group": "I4/mcm", "property": "magnetic moments under pressure", "method": {"name": "r²SCAN, from cells of slightly less and more volume with the shape and atoms relaxed, at 0 K", "program": "dft", "known_error": "In our tests of r²SCAN on three strongly magnetic metals, the net moment's fall with pressure was within 12% of the measured one in two of them, but three times too small in YFe₂, and in 29 crystals whose d ln m/d ln V was 1 or more, another meta-GGA found no magnetic order in half, and typically differed by a factor of two in the rest."}, "notes": ["The values leave out spin–orbit coupling."], "caution": "The crystal's structure or ground state is in some doubt; see the notes after the results.", "structure": {"cell": {"a": 6.195, "c": 11.994}, "sites": [["Ti", "4c", 0, 0, 0], ["Ti", "16l", 0.1712, 0.6712, 0.1247], ["B", "8h", 0.388, 0.888, 0], ["Te", "4a", 0, 0, 0.25]], "relaxed_in": "r²SCAN", "starting_structure": "a calculated one from the Alexandria database"}, "values": {"log_moment_slope_with_log_volume": -0.89, "hydrostatic_bulk_modulus_GPa": 144}, "ground_state": {"method": "r²SCAN", "program": "dft", "energy_above_hull_meV_per_atom": 47, "magnetic_order": "ferromagnetic", "kind_of_order_is_decided_in_this_method": false}, "notes_on_the_results": {"notes": ["With 2% less and more volume (steps of 0.02 in ln V), and the shape and atoms relaxed, in the same magnetic order, the pressure changes by +3.03 and −2.73 GPa, which is a bulk modulus of 144 GPa. Each 1% of volume changes a by 0.27% and c by 0.45%.", "The integral of the spin density's size, which is 0.09 μB per atom, changes by +1.71% when squeezed and by −1.85% when stretched, so d ln m/d ln V is −0.89. The net moment changes by +0.014 and −0.017 μB per formula unit.", "The remaining notes are on the crystal's structure and ground state.", "The magnetic order is undecided, since the lowest states are too close to rank with confidence. DFT often gives a metal weak moments that the real one lacks, so this one's may not be real."]}, "run_times": {"this_property": ["r²SCAN relaxation in a fixed cell, 7 runs (16 atoms, 432 k-points, spin-polarised): from 25 s (2 steps) to 2.0 min (4 steps) on 16 vCPUs, summing to 9.3 min."]}}